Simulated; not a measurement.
{"title": "A matched pair for the selective deposition of Ru: Ru(EtCp)₂, with Si(nPr)(OMe)₃ as the inhibitor, on Ru(0001) and on AlN", "precursor": "Ru(EtCp)₂ [bis(ethylcyclopentadienyl)ruthenium]", "inhibitor": "Si(nPr)(OMe)₃ [trimethoxy(propyl)silane]", "co-reactant": "H₂ [hydrogen]", "series": ["Selective deposition: Ru(EtCp)₂ [bis(ethylcyclopentadienyl)ruthenium], after each inhibitor, on two surfaces. The first is bare Ru(0001), and the second is AlN(0001), with NH₂ on three in four of the top Al atoms and NH₃ on the rest", "Selective deposition: Ru(EtCp)₂ [bis(ethylcyclopentadienyl)ruthenium], after Si(nPr)(OMe)₃ [trimethoxy(propyl)silane], on two surfaces. The first is bare Ru(0001), and the second is each member in turn"], "method": "Plane-wave PAW DFT, on periodic slabs. Learned potentials quenched any glass and proposed the poses and paths, and r²SCAN+rVV10 refined the lowest, so it gives the structures, bond lengths and charges. The other functionals' energies are single points on those structures, with hybrids only where the slab has a gap. A lower pose or path may exist, and only a few sorts of first reaction were searched. On a layer those were up to three sorts at what is left of the surface, and one attack on the inhibitor.", "known_errors": "Such calculations failed our test of whether they predict a measured selectivity. A kinetic rule, which we fixed beforehand, turned their energies into a call of growth on one surface, on the other, or with no selectivity. It was right for 22 of 50 published cases (44%), where always saying “no selectivity” is right for 25. Of the 25 selective cases it got 6 and had 3 backwards, and it called 9 of the other 25 selective. Where all the functionals agreed it was right for 19 of 38. On 24 further cases it got 11, as does that same guess. This tests the slabs, the energies and that rule together, and says nothing of any one energy's accuracy. The simpler comparisons of rates that are given here weren't tested themselves, and neither they nor the methods' agreement should be read as a forecast of whether or where a film grows. Each surface is one small, ideal patch, which is taken to stay as it is. A rate is that of the most reactive site that was found, however scarce, so a face with few such sites can seem as reactive as one with many. Steps, grain boundaries, dirt, later reactions, the precursor's decomposition in the gas and the growth of nuclei are left out, so a ratio of first steps' rates isn't a film's selectivity. This method's transition states missed our check against measurements: r²SCAN+rVV10 put 18 of 19, mostly of small molecules on silicon and metals, lower against the gas than experiments do, and was off by 0.38 eV on average (76% of their mean size, or 3.7 decades in a rate at 250 °C), and rev-vdW-DF2 by 0.30 eV (59%). A second check judged r²SCAN+rVV10's mean errors by pass marks that we fixed beforehand. Its measurements are mostly of small molecules, and its desorptions mostly of weakly bound ones, near 200 K. The 55 free-energy barriers to desorption from metals were 22% off, mostly too high, which passes, but is no better than guessing one value for all (rev-vdW-DF2 was 30% off, mostly too low, and misses). Without Au and Ag r²SCAN+rVV10's error is 32%, which would miss. The 31 on bare oxides and graphite were 18% off, which passes (rev-vdW-DF2 was 29% off, and misses). The 20 prefactors of desorption were 1.5 decades off, mostly too high, which only just passes, but is no better than guessing one value for all. The 16 free-energy barriers to a first reaction on metals were 26% off, mostly too low, which misses (rev-vdW-DF2 was 26% off, mostly too low, and misses). The 14 free-energy barriers to a layer's decomposition on metals were 51% off, mostly too high, which misses, and is no better than guessing one value for all (rev-vdW-DF2 was 50% off, and misses). The worst was four times too high, in a perfect layer that left its fragments no free site, and 3 more layers gave no value. The 10 chances that a precursor reacts at a collision were 4.2 decades off, too high in 8, which misses, and is no better than guessing one value for all (rev-vdW-DF2 was 4.0 decades off, too high in 8, and misses). About half of those references are our estimates from the dose that saturates a face, whereas the calculation is for its best site. The 12 chances that H₂ or CH₄ reacts at a collision with a metal were 1.6 decades off, too high in 12, which passes (rev-vdW-DF2 was 1.0 decades off, too high in 10, and passes). The 43 full layers' densities were 27% off, which misses. On metals the outcome was right for 42 of 43 molecules that react on heating, and 18 of 27 that leave whole, which misses. Another 5 of its slowest cases hadn't ended. No rate was checked for a precursor of Mo, Ru or Hf, on a native oxide, or for any precursor on a layer.", "definitions": "Energies are electronic ones, in eV, with no zero-point term. A binding energy, a top and a reaction energy count from the surface and the molecule apart, and are negative where they lie lower. A reaction's top is its highest saddle, or what stands in for one, and its products may lie higher still. Its barrier is that top above the whole molecule's bound state, as it's given. No barrier was searched between that state and the gas or a path's start, so the desorption barrier is taken as the binding's size. A reaction's values are those of the site where its path was followed, and its product may lie lower at another. A table of the fastest reaction's rates takes each method's own fastest at each temperature. But on a layer each reaction's way in from the gas was followed too, and gives the top where it's the harder step. A layer's loss counts from the intact layer, with any co-reactant apart. It's that of one of the better-held molecules, so a weaker one may go sooner, and the last ones later. A method that has no value for it is given r²SCAN+rVV10's in the fates. Those and the uptakes are a freshly dosed layer's, before any co-reactant. A star marks what is bound to the surface, and ·H a molecule or ligand that has taken up a hydrogen.", "rates": {"about": "Rates are by transition-state theory, from each named method's energies on r²SCAN+rVV10's structures, with a value for each temperature. The spread is the range of the methods' logarithms. rev-vdW-DF2 and optB88-vdW are close kin, so their agreement shows little. Gases are ideal, with their translation, rigid rotation, symmetry number and spin. Calculated vibrations are r²SCAN+rVV10's harmonic ones, of the whole molecule and of the surface's light atoms that it engages. A small imaginary one counts as real, and any under 50 cm⁻¹ is raised to that. Estimated vibrations come from a rule of ours, which turns a gas's rigid motions into soft vibrations and is fitted to calculated ones, so their prefactors are only typical ones. On 919 calculated states, most of them outside that fit, it misses the free energy's thermal part by 12% on average (about 13-fold in a rate at 280 °C), and by far more with bulky ligands, so it's shifted to match a like calculated state where there is one. For a bulky precursor that is bonded or reacting on an insulator's layer, that shift instead comes from fits of ours to how tightly its structure is held, made on about 4,000 calculated states. With each face left out in turn, they miss those states' thermal part by 5% on average (about threefold in a rate at 250 °C). They're less sure in the most crowded states, and at a top that is no saddle. On a conductor's layer the same fits are used, and are less sure, since they were made on insulators. They're corrected there by half of their mean miss on the clean face, for that precursor or else for others. Every site is taken to cover 0.2 nm², to match the calculated one, to ignore its neighbours and to trap each molecule that strikes it while it's empty. Desorption follows from that by detailed balance. “At once” marks a constant over kT/h, about 10¹³ s⁻¹, where this theory fails and no spread is given. A reaction's rate is how fast an unreacted site is converted for good, if that were its only reaction. A product can fall back until its by-product leaves, or until a further step uses it up, which is assumed to take a second. Only the time that a site spends unreacted is counted, so a rate can exceed that step's. A layer's group that leaves as a molecule counts as lost only once it's in the gas. An H atom that splits off an arriving molecule on a metal is assumed not to return. The rate includes the wait for a molecule, so it can't exceed the collisions, and methods that all reach that limit may still differ on the barrier. Tunnelling, other conformers and a weakly bound molecule's free gliding are left out, so the spread isn't the whole error. These are single steps on an ideal face, and not rates of growth.", "celsius": [150, 250, 350], "pressures_Pa": {"precursor": 10, "inhibitor": 100, "co-reactant": 100}}, "surfaces": {"Ru(0001)": {"is": "bare Ru(0001)", "work_function_eV": {"r²SCAN+rVV10": 5.15}}, "AlN": {"is": "AlN(0001), with NH₂ on three in four of the top Al atoms and NH₃ on the rest", "note": "The slab is undoped, so the field of the crystal's spontaneous polarisation isn't screened by carriers. Its lowest empty level lies at its back, which narrows its gap and can take an adsorbate's electron.", "slab's_band_edges_from_the_vacuum_eV": {"r²SCAN+rVV10": {"highest_filled": -5.23, "lowest_empty": -2.35}, "HSE06-D3(BJ)": {"highest_filled": -5.87, "lowest_empty": -2.41}}}}, "precursor_on_the_clean_surfaces": {"Ru(0001)": {"cell": "1.01 nm², 64 atoms before the gas, 3×3 k-points and 510 eV", "doubts": ["Some of these results are doubtful; see the notes after them."], "whole_molecule": {"held_by": "3 bonds between its Ru and the face's Ru and 5 bonds between its C and the face's Ru", "shortest_distances_Å": {"its Ru to the face's Ru": 2.56, "its C to the face's Ru": 2.14}, "its_most_stretched_bond": "Ru–C, by 114%", "bader_charge_of_the_bound_molecule_e": -0.38, "binding_energy_eV": {"r²SCAN+rVV10": -3.15, "rev-vdW-DF2": -2.7, "optB88-vdW": -2.62, "spread": "0.53 eV (17%)"}, "vibrations": "calculated", "desorption": {"log10_prefactor_per_second_at_250_C": 18.1, "log10_rate_constant_per_second": {"r²SCAN+rVV10": [-20.3, -13.0, -8.0], "rev-vdW-DF2": [-15.0, -8.6, -4.3], "optB88-vdW": [-14.0, -7.9, -3.7], "spread": [6.3, 5.1, 4.3]}}}, "fastest_reaction_by_r²SCAN+rVV10_at_250_C": {"equation": "Ru(EtCp)₂ → C₁₄H₁₇Ru* + H*, by C–H scission", "doubts": ["Its top is the highest structure on the lowest way through all that DFT's search calculated, and may be no true saddle.", "Some of these results are doubtful; see the notes after them."], "sort": "scission of one of its C–H bonds", "lengths_at_its_top_Å": {"C–H, parting": 1.44}, "bader_charge_of_the_gas's_atoms_at_its_end_e": -0.59, "barrier_eV": {"r²SCAN+rVV10": 0.21, "rev-vdW-DF2": 0.18, "optB88-vdW": 0.22, "spread": "0.04 eV (19%)"}, "reaction_energy_eV": {"r²SCAN+rVV10": -3.94, "rev-vdW-DF2": -3.44, "optB88-vdW": -3.31, "spread": "0.63 eV (16%)"}, "vibrations": "calculated", "log10_prefactor_per_second_at_250_C": 13.0, "notes_on_the_results": {"doubts": ["An approximate top stands in for its transition state, so its rate is rough.", "On its path the molecule comes near its periodic image, so the values include that contact."]}}, "log10_rate_of_the_fastest_reaction_per_site_per_second": {"r²SCAN+rVV10": [4.2, 4.1, 4.1], "rev-vdW-DF2": [4.2, 4.1, 4.1], "optB88-vdW": [4.2, 4.1, 4.1], "spread": [0.0, 0.0, 0.0]}, "other_reactions": [{"equation": "Ru(EtCp)₂ → Ru(EtCp)* + EtCp*", "no_result": "DFT followed it, but its top, its product or its rate was unsound, so its values are left out. As calculated it wasn't clearly faster than those that are given, though it might be."}], "notes_on_the_results": {"doubts": ["The bound molecule comes within 2.3 Å of its periodic image, so its energy includes that contact.", "The bound molecule has a bond far longer than in the gas (Ru–C, by 114%), so it's only loosely called whole. Its binding, and the barriers that count from it, are those of a molecule that has already opened or partly come apart."]}}, "AlN": {"cell": "1.00 nm², 144 atoms before the gas, 1×1 k-points and 510 eV", "doubts": ["Some of these results are doubtful; see the notes after them."], "whole_molecule": {"held_by": "no bond or hydrogen bond, going by distances", "shortest_distances_Å": {"its H to the face's N": 2.46}, "bader_charge_of_the_bound_molecule_e": -0.03, "binding_energy_eV": {"r²SCAN+rVV10": -0.82, "rev-vdW-DF2": -0.71, "optB88-vdW": -1.01, "HSE06-D3(BJ)": -0.85, "ωB97M-V": -0.94, "spread": "0.30 eV (37%)"}, "vibrations": "calculated", "desorption": {"log10_prefactor_per_second_at_250_C": 17.3, "log10_rate_constant_per_second": {"r²SCAN+rVV10": [8.9, 10.5, 11.6], "rev-vdW-DF2": [10.1, 11.5, 12.5], "optB88-vdW": [6.6, 8.7, 10.0], "HSE06-D3(BJ)": [8.4, 10.1, 11.3], "ωB97M-V": [7.4, 9.3, 10.6], "spread": [3.5, 2.8, 2.5]}}}, "fastest_reaction_by_r²SCAN+rVV10_at_250_C": {"equation": "N–H* + Ru(EtCp)₂ → N–Ru(EtCp)* + EtCpH", "doubts": ["Some of these results are doubtful; see the notes after them."], "sort": "exchange of its EtCp with the face's N–H", "lengths_at_its_top_Å": {"N–H, parting": 1.48, "H–C, forming": 1.27, "Ru–N, forming": 2.37}, "barrier_eV": {"r²SCAN+rVV10": 3.57, "rev-vdW-DF2": 3.5, "optB88-vdW": 3.41, "HSE06-D3(BJ)": 3.73, "spread": "0.32 eV (9%)"}, "reaction_energy_with_the_by_product_in_the_gas_eV": {"r²SCAN+rVV10": 1.0, "rev-vdW-DF2": 1.05, "optB88-vdW": 0.81, "HSE06-D3(BJ)": 0.92, "spread": "0.24 eV (24%)"}, "desorption_barrier_of_the_by_product_eV": "The products lie under 0.1 eV higher apart than where the path ended, which may be a strained state.", "vibrations": "calculated", "log10_prefactor_per_second_at_250_C": 12.9, "notes_on_the_results": {"doubts": ["Another proposed path, which might be lower, came to nothing in DFT."]}}, "log10_rate_of_the_fastest_reaction_per_site_per_second": {"r²SCAN+rVV10": [-32.4, -26.3, -22.2], "rev-vdW-DF2": [-32.8, -26.7, -22.4], "optB88-vdW": [-28.2, -23.0, -19.3], "HSE06-D3(BJ)": [-33.9, -27.6, -23.2], "spread": [5.7, 4.6, 3.9]}, "notes_on_the_results": {"doubts": ["The bound molecule comes within 2.6 Å of its periodic image, so its energy includes that contact."]}}}, "inhibitor_on_the_clean_surfaces": {"Ru(0001)": {"cell": "1.01 nm², 64 atoms before the gas, 3×3 k-points and 540 eV", "whole_molecule": {"held_by": "2 bonds between its O and the face's Ru", "shortest_distances_Å": {"its O to the face's Ru": 2.26}, "bader_charge_of_the_bound_molecule_e": -0.05, "binding_energy_eV": {"r²SCAN+rVV10": -1.86, "rev-vdW-DF2": -1.43, "optB88-vdW": -1.58, "spread": "0.43 eV (23%)"}, "vibrations": "calculated", "desorption": {"log10_prefactor_per_second_at_250_C": 20.2, "log10_rate_constant_per_second": {"r²SCAN+rVV10": [-1.2, 2.9, 5.6], "rev-vdW-DF2": [3.9, 7.0, 9.1], "optB88-vdW": [2.1, 5.6, 7.9], "spread": [5.1, 4.1, 3.5]}}}, "fastest_reaction_by_r²SCAN+rVV10_at_250_C": {"equation": "Si(nPr)(OMe)₃ → C₆H₁₅O₃Si* + H*, by C–H scission", "doubts": ["Some of these results are doubtful; see the notes after them."], "sort": "scission of one of its C–H bonds", "lengths_at_its_top_Å": {"C–H, parting": 1.5}, "bader_charge_of_the_gas's_atoms_at_its_end_e": -0.64, "barrier_eV": {"r²SCAN+rVV10": 0.45, "rev-vdW-DF2": 0.5, "optB88-vdW": 0.65, "spread": "0.20 eV (44%)"}, "top_eV": {"r²SCAN+rVV10": -1.41, "rev-vdW-DF2": -0.93, "optB88-vdW": -0.93, "spread": "0.48 eV (34%)"}, "reaction_energy_eV": {"r²SCAN+rVV10": -2.33, "rev-vdW-DF2": -1.81, "optB88-vdW": -1.79, "spread": "0.54 eV (23%)"}, "vibrations": "calculated and estimated", "log10_prefactor_per_second_at_250_C": 11.0, "notes_on_the_results": {"doubts": ["By r²SCAN+rVV10 at 250 °C its H could return within a second, so its rate holds only if that H is carried off.", "Its reaction energy is that of a lower form of the product, to which no way was calculated."]}}, "log10_rate_of_the_fastest_reaction_per_site_per_second": {"r²SCAN+rVV10": [5.3, 5.3, 5.2], "rev-vdW-DF2": [5.3, 5.1, 4.0], "optB88-vdW": [4.6, 5.0, 4.0], "spread": [0.7, 0.3, 1.2]}, "other_reactions": [{"equation": "Si(nPr)(OMe)₃ → Si(nPr)(OMe)₂* + OMe*", "doubts": ["Some of these results are doubtful; see the notes after them."], "r²SCAN+rVV10": {"top_eV": -1.73, "reaction_energy_eV": -2.34}, "notes_on_the_results": {"doubts": ["At 250 °C its product mostly falls back.", "Its reaction energy is that of a lower form of the product, to which no way was calculated."]}}]}, "AlN": {"cell": "1.00 nm², 144 atoms before the gas, 1×1 k-points and 540 eV", "whole_molecule": {"held_by": "no bond or hydrogen bond, going by distances", "shortest_distances_Å": {"its O to the face's H": 2.36}, "bader_charge_of_the_bound_molecule_e": -0.02, "binding_energy_eV": {"r²SCAN+rVV10": -0.82, "rev-vdW-DF2": -0.72, "optB88-vdW": -0.99, "HSE06-D3(BJ)": -0.8, "ωB97M-V": -0.91, "spread": "0.27 eV (33%)"}, "vibrations": "calculated", "desorption": {"log10_prefactor_per_second_at_250_C": 18.2, "log10_rate_constant_per_second": {"r²SCAN+rVV10": [9.6, 11.3, 12.4], "rev-vdW-DF2": [10.8, 12.2, "at once"], "optB88-vdW": [7.6, 9.6, 11.0], "HSE06-D3(BJ)": [9.8, 11.5, 12.5], "ωB97M-V": [8.6, 10.4, 11.7], "spread": [3.2, 2.6, null]}}}, "fastest_reaction_by_r²SCAN+rVV10_at_250_C": {"equation": "N–H* + Si(nPr)(OMe)₃ → N–Si(nPr)(OMe)₂* + MeOH", "doubts": ["Some of these results are doubtful; see the notes after them."], "sort": "exchange of its OMe with the face's N–H", "lengths_at_its_top_Å": {"N–H, parting": 1.02, "Si–O, parting": 1.68, "H–O, forming": 1.99, "Si–N, forming": 2.38}, "barrier_eV": {"r²SCAN+rVV10": 2.04, "rev-vdW-DF2": 2.01, "optB88-vdW": 2.07, "HSE06-D3(BJ)": 2.1, "ωB97M-V": 2.13, "spread": "0.12 eV (6%)"}, "top_eV": {"r²SCAN+rVV10": 1.21, "rev-vdW-DF2": 1.29, "optB88-vdW": 1.07, "HSE06-D3(BJ)": 1.29, "ωB97M-V": 1.22, "spread": "0.22 eV (18%)"}, "reaction_energy_with_the_by_product_in_the_gas_eV": {"r²SCAN+rVV10": 0.71, "rev-vdW-DF2": 0.78, "optB88-vdW": 0.63, "HSE06-D3(BJ)": 0.6, "ωB97M-V": 0.61, "spread": "0.18 eV (25%)"}, "the_same_with_the_product_settled_to_a_lower_form_which_the_rates_do_not_use_eV": {"r²SCAN+rVV10": 0.5, "rev-vdW-DF2": 0.55, "optB88-vdW": 0.39, "HSE06-D3(BJ)": 0.37, "ωB97M-V": 0.38, "spread": "0.18 eV (36%)"}, "desorption_barrier_of_the_by_product_eV": {"r²SCAN+rVV10": 0.47, "rev-vdW-DF2": 0.37, "optB88-vdW": 0.48, "HSE06-D3(BJ)": 0.37, "ωB97M-V": 0.45, "spread": "0.11 eV (23%)"}, "vibrations": "calculated", "log10_prefactor_per_second_at_250_C": 9.0, "notes_on_the_results": {"doubts": ["An approximate top stands in for its transition state, so its rate is rough.", "Its saddle is DFT's version of a proposed path's top, and wasn't joined to the reactants and the product, so a higher one may lie on the way."]}}, "log10_rate_of_the_fastest_reaction_per_site_per_second": {"r²SCAN+rVV10": [-19.3, -16.4, -14.5], "rev-vdW-DF2": [-20.2, -17.2, -15.1], "optB88-vdW": [-17.6, -15.1, -13.3], "HSE06-D3(BJ)": [-20.3, -17.2, -15.1], "ωB97M-V": [-19.4, -16.5, -14.5], "spread": [2.7, 2.1, 1.8]}}}, "inhibitor_layers": {"Ru(0001)": {"form": "a layer of SiC₆H₁₅O₃ from Si(nPr)(OMe)₃, held by C–Ru and O–Ru bonds (Si(nPr)(OMe)₃ → SiC₆H₁₅O₃* + ½ H₂)", "molecules_in_the_cell": 3, "molecules_per_nm2": 1.9, "height_Å": 6.3, "bonds_to_the_face": {"C–Ru": {"for_each_molecule": 1.0, "mean_Å": 2.18}, "O–Ru": {"for_each_molecule": 2.0, "mean_Å": 2.29}}, "share_of_the_face_hidden_from_above": 0.91, "widest_opening_from_above_Å": 1.5, "widest_opening_with_one_missing_Å": 5.5, "energy_of_adding_the_first_eV": {"r²SCAN+rVV10": -1.76, "rev-vdW-DF2": -1.34, "optB88-vdW": -1.39, "spread": "0.42 eV (24%)"}, "loss_by_heat": {"equation": "C₆H₁₅O₃Si* → C₆H₁₄O₃Si + H*", "doubts": ["Some of these results are doubtful; see the notes after them."], "top_eV": {"r²SCAN+rVV10": 0.68, "rev-vdW-DF2": 0.66, "optB88-vdW": 0.75, "spread": "0.09 eV (13%)"}, "note": "In r²SCAN+rVV10 its top is crossed far faster than this, and the rate is set by the escape of what leaves.", "reaction_energy_with_the_by_product_adsorbed_eV": {"r²SCAN+rVV10": -0.1, "rev-vdW-DF2": -0.06, "optB88-vdW": 0.03, "spread": "0.13 eV (130%)"}, "reaction_energy_with_the_by_product_in_the_gas_eV": {"r²SCAN+rVV10": 2.07, "rev-vdW-DF2": 1.68, "optB88-vdW": 1.92, "spread": "0.39 eV (19%)"}, "vibrations": "calculated", "log10_rate_per_molecule_per_second": {"r²SCAN+rVV10": [-3.8, 1.1, 4.4], "rev-vdW-DF2": [1.3, 5.2, 7.8], "optB88-vdW": [-0.5, 3.7, 6.5], "spread": [5.1, 4.1, 3.4]}, "notes_on_the_results": {"doubts": ["The layer is crowded, in that its weakest molecule gains 0.7 eV less than a lone one in r²SCAN+rVV10. Any one molecule's loss can relieve that, so a fast loss may only thin the layer.", "Its molecules also rest on the face by a fully bonded N, O or S. Scissions at that atom weren't searched, so the layer may go far sooner than this."]}}}, "AlN": {"no_layer": "No layer was built, since by r²SCAN+rVV10 the whole molecule leaves within a second even at 100 °C, and no reaction that was found would leave a lasting product within an hour at 1 kPa and up to 400 °C."}}, "precursor_on_a_full_layer": {"Ru(0001)": {"note": "These take the layer as given, though r²SCAN+rVV10 doesn't show it to stay at 250 or 350 °C.", "cell": "1.57 nm², with 175 atoms in the slab and its layer, 2×2 k-points and a cutoff of 540 eV", "not_searched": ["The clean face's reaction Ru(EtCp)₂ → Ru(EtCp)* + EtCp* wasn't searched here."], "whole_molecule": {"held_by": "no bond or hydrogen bond, going by distances", "shortest_distances_Å": {"its H to an inhibitor's O": 2.28}, "height_of_its_Ru_above_the_undisturbed_layer's_highest_heavy_atom_Å": 2.0, "bader_charge_of_the_bound_molecule_e": 0.0, "binding_energy_eV": {"r²SCAN+rVV10": -0.86, "rev-vdW-DF2": -0.75, "optB88-vdW": -1.08, "spread": "0.33 eV (38%)"}, "vibrations": "estimated", "desorption": {"log10_prefactor_per_second_at_250_C": 18.2, "log10_rate_constant_per_second": {"r²SCAN+rVV10": [9.4, 11.1, 12.2], "rev-vdW-DF2": [10.6, 12.1, 13.1], "optB88-vdW": [6.7, 8.9, 10.4], "spread": [3.9, 3.2, 2.7]}}}, "fastest_reaction_by_r²SCAN+rVV10_at_250_C": {"equation": "Ru(EtCp)₂ → C₁₄H₁₇Ru* + H*, by C–H scission", "doubts": ["Some of these results are doubtful; see the notes after them."], "sort": "scission of one of its C–H bonds", "lengths_at_its_top_Å": {"C–H, parting": 1.52}, "barrier_eV": {"r²SCAN+rVV10": 1.9, "rev-vdW-DF2": 2.12, "optB88-vdW": 2.35, "spread": "0.45 eV (24%)"}, "top_eV": {"r²SCAN+rVV10": 1.05, "rev-vdW-DF2": 1.37, "optB88-vdW": 1.27, "spread": "0.32 eV (30%)"}, "reaction_energy_eV": {"r²SCAN+rVV10": -0.17, "rev-vdW-DF2": 0.21, "optB88-vdW": 0.04, "spread": "0.38 eV (224%)"}, "vibrations": "estimated", "log10_prefactor_per_second_at_250_C": 12.6, "notes_on_the_results": {"doubts": ["By r²SCAN+rVV10 at 250 °C its H could return within a second, so its rate holds only if that H is carried off.", "Its saddle wasn't followed down to the reactants and the products."]}}, "log10_rate_of_the_fastest_reaction_per_site_per_second": {"r²SCAN+rVV10": [-12.7, -10.6, -9.2], "rev-vdW-DF2": [-16.6, -13.8, -11.8], "optB88-vdW": [-15.4, -12.8, -11.0], "spread": [3.9, 3.2, 2.6]}, "other_reactions": [{"equation": "[C₆H₁₅O₃Si]* + Ru(EtCp)₂ → EtCp* + [C₆H₁₅O₃Si]Ru(EtCp)*, where the inhibitor's group is in square brackets", "doubts": ["Its way in between the inhibitors wasn't followed all the way from the gas, and may have a higher point."], "r²SCAN+rVV10": {"top_eV": 3.05, "reaction_energy_eV": 2.03}, "notes_on_the_results": {"doubts": ["At 250 °C its product mostly falls back."]}}]}}, "precursor_on_a_layer_with_one_molecule_missing": {"Ru(0001)": {"note": "These take the layer as given, though r²SCAN+rVV10 doesn't show it to stay at 250 or 350 °C.", "cell": "1.57 nm², with 150 atoms in the slab and its layer, 2×2 k-points and a cutoff of 540 eV", "not_searched": ["No further reaction was searched, since in the learned potential the precursor reacts freely with the face itself."], "whole_molecule": {"held_by": "bonding of its Ru to the face's Ru, bonding of its H to the face's Ru and bonding of its C to the face's Ru", "shortest_distances_Å": {"its Ru to the face's Ru": 2.51}, "height_of_its_Ru_above_the_undisturbed_layer's_highest_heavy_atom_Å": -3.2, "bader_charge_of_the_bound_molecule_e": -0.33, "binding_energy_eV": {"r²SCAN+rVV10": -1.17, "rev-vdW-DF2": -0.83, "optB88-vdW": -1.13, "spread": "0.34 eV (29%)"}, "vibrations": "estimated", "desorption": {"log10_prefactor_per_second_at_250_C": 18.3, "log10_rate_constant_per_second": {"r²SCAN+rVV10": [3.7, 6.5, 8.4], "rev-vdW-DF2": [7.7, 9.7, 11.1], "optB88-vdW": [4.2, 6.9, 8.7], "spread": [4.0, 3.2, 2.7]}}}, "fastest_reaction_by_r²SCAN+rVV10_at_250_C": {"equation": "Ru(EtCp)₂ → C₁₄H₁₇Ru* + H*, by C–H scission", "sort": "scission of one of its C–H bonds", "lengths_at_its_top_Å": {"C–H, parting": 1.37}, "barrier_eV": {"r²SCAN+rVV10": 0.0, "rev-vdW-DF2": 0.01, "optB88-vdW": 0.03, "spread": "0.03 eV"}, "top_eV": {"r²SCAN+rVV10": -1.17, "rev-vdW-DF2": -0.83, "optB88-vdW": -1.1, "spread": "0.34 eV (29%)"}, "reaction_energy_eV": {"r²SCAN+rVV10": -1.94, "rev-vdW-DF2": -1.52, "optB88-vdW": -1.8, "spread": "0.42 eV (22%)"}, "vibrations": "estimated"}, "log10_rate_of_the_fastest_reaction_per_site_per_second": {"r²SCAN+rVV10": [4.2, 4.1, 4.1], "rev-vdW-DF2": [4.2, 4.1, 4.1], "optB88-vdW": [4.2, 4.1, 4.1], "spread": [0.0, 0.0, 0.0]}}}, "comparison": {"about": "These are calculated steps on ideal slabs, and no forecast of whether or where a film grows, even where the methods agree. A rule that we built on such steps called 22 of 50 published cases of selective deposition rightly (44%), where always saying “no selectivity” gets 25. What follows comes from the same states as the rates above. The precursor's uptake is how often an empty site gains it for at least a second. Where the bound molecule stays that long, every collision is assumed to count, less any that a calculated saddle before that state turns back. Otherwise it's the collisions times the chance of its likeliest reaction that leaves its central atom there. It has a range where a product can fall back or carry that atom off, or where the whole molecule, if it ignored its neighbours, would fill most sites but leaves within a second, as the further step that uses that state up takes a second or no time. Where r²SCAN+rVV10 has a by-product leave within that second, its calculated exit is the further step, and gives no range. By our own criterion the inhibitor stays where a lone molecule takes the layer's form within 100 s at 100 Pa, and then can't return to the gas within a second. A form that loses an H to a metal, or an acidic one to a bare metallic nitride's N or a metal's adsorbed O (whose hop to the metal is assumed), stays instead unless it's over 0.2 eV uphill in free energy, with that H adsorbed or gone as H₂ at 0.1 Pa, and always where we lack the H's energy. The layer is then taken to be complete, unless heat removes one of its molecules, or takes one over the top of a scission on a metal (other than a β hydrogen's), within a second, which may only thin it, and the precursor then has no rate. Nor has it where a form that wouldn't last crosses such a top, or loses one of two fragments other than H, sooner than it returns to the gas. Otherwise, where no form stays the surface is taken to be clean, though a few molecules may still break there, and where only another form does, whose layer wasn't calculated, the precursor has no rate. A layer is full by our own cut-off on what a further molecule gains, and a missing molecule's site is as it was before the inhibitor came. Further bonds, cross-links and reactions of a molecule's leftover ligands are left out, and only a few sorts of loss were searched. A form that has given off a by-product is assumed not to return, though on a hydroxylated oxide it might, by taking a neighbouring OH's proton.", "the_inhibitor's_fate": {"Ru(0001)": {"note": "These leave out a possible way of decomposing, which wasn't searched.", "r²SCAN+rVV10": ["stays but loses a further H", "thins or decomposes", "thins or decomposes"], "rev-vdW-DF2": ["thins or decomposes", "thins or decomposes", "thins or decomposes"], "optB88-vdW": ["stays but loses a further H", "thins or decomposes", "thins or decomposes"]}, "AlN": {"r²SCAN+rVV10": ["reacts too slowly to stay", "reacts too slowly to stay", "reacts too slowly to stay"], "rev-vdW-DF2": ["reacts too slowly to stay", "reacts too slowly to stay", "reacts too slowly to stay"], "optB88-vdW": ["reacts too slowly to stay", "reacts too slowly to stay", "reacts too slowly to stay"], "HSE06-D3(BJ)": ["reacts too slowly to stay", "reacts too slowly to stay", "reacts too slowly to stay"], "ωB97M-V": ["reacts too slowly to stay", "reacts too slowly to stay", "reacts too slowly to stay"]}}, "log10_of_the_precursor's_uptake_on_Ru(0001)_over_that_on_AlN": {"without the inhibitor": {"r²SCAN+rVV10": [36.6, 30.5, 26.3], "rev-vdW-DF2": [37.0, 30.8, 26.5], "optB88-vdW": [32.4, 27.1, 23.4], "spread": [4.6, 3.7, 3.1]}}, "at_250_C": {"the inhibitor": "By r²SCAN+rVV10, on Ru(0001) the inhibitor thins or decomposes, and on AlN it reacts too slowly to stay. On Ru(0001) heat removes a better-held molecule of the layer in about 10^-1 s (C₆H₁₅O₃Si* → C₆H₁₄O₃Si + H*, +2.1 eV), which may only thin it, as it's crowded. What that leaves can differ from the calculated gap.", "without the inhibitor": "By r²SCAN+rVV10, on Ru(0001) the precursor binds by 3.2 eV and stays, and is assumed to be taken up at every collision, which is an upper limit, as any barrier on its way in is left out. On Ru(0001) its bound state already has a bond far longer than in the gas, and so is partly reacted. On AlN the precursor is taken up by reacting (N–H* + Ru(EtCp)₂ → N–Ru(EtCp)* + EtCpH), at under 10^-10 s⁻¹. On AlN that reaction may have an easier way than the one that is given, so the rate may be too low. Its calculated uptake is at least tenfold faster on Ru(0001) by all 3 methods."}}, "run_times": {"about": "Measured hours of all the calculations that this pair draws on, most of which other records share. A card is a GPU.", "programs": ["dft", "dft", "PET-MAD-S 1.6.0", "dft-python", "simple-dftd3 1.7"], "r²SCAN+rVV10": {"core_hours": 2375.74, "card_hours": 1.95}, "rev-vdW-DF2": {"core_hours": 252.56}, "optB88-vdW": {"core_hours": 264.71}, "HSE06-D3(BJ)": {"core_hours": 9.22, "card_hours": 0.05}, "ωB97M-V": {"core_hours": 22.8, "card_hours": 0.03}, "searches, and other runs": {"core_hours": 510.45, "card_hours": 0.27}}}